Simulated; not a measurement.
{"formula": "Mg2Ge", "space_group": "Fm-3m", "property": "an error bar on a formation energy", "method": {"name": "BEEF-vdW's ensemble, starting from the crystal as relaxed in r²SCAN", "program": "VASP 6.6.1", "settings": {"compare": "elements"}, "run_in": "BEEF-vdW", "as_run": ["Energies in BEEF-vdW, by VASP. Each spread is one standard deviation over its ensemble of functionals, with the structures and densities held.", "The crystal was relaxed again in BEEF-vdW, and its volume grew by 3.5%."], "by_quantity": ["formation energy: BEEF-vdW, with its ensemble's spread"], "in_general": "The crystal, its elements and competing phases are relaxed in BEEF-vdW, a trained functional with an ensemble of variants (Wellendorff et al., 2012). Of our 124 nonmagnetic compounds, 65% had a measured enthalpy within one spread. BEEF-vdW's formation enthalpies were 0.18 eV per atom too shallow for insulators, 0.12 for carbides, nitrides and borides, and about right for intermetallics. The spread misses errors that all variants share, as in NiO. VASP gives the energies, their parts, forces and stresses, and ASE makes the ensemble's members from the parts. Our own scripts step the structures to their minima, take differences between phases, and work out the members' spread and shares."}, "notes": ["Energies in BEEF-vdW, by VASP. Each spread is one standard deviation over its ensemble of functionals, with the structures and densities held.", "It wasn't set against any competing phase."], "structure": {"cell": {"a": 6.367}, "sites": [["Mg", "8c", 0.25, 0.25, 0.25], ["Ge", "4a", 0, 0, 0]], "relaxed_in": "r²SCAN", "starting_structure": "a measured one from the Crystallography Open Database"}, "values": {"formation_energy_in_BEEF-vdW_in_eV_per_atom": -0.244, "spread_of_the_formation_energy_over_BEEF-vdW's_ensemble_in_eV_per_atom": 0.146}, "notes_on_the_results": {"notes": ["The crystal was relaxed again in BEEF-vdW, and its volume grew by 3.5%.", "Formation energy: −0.244 eV per atom, with a spread of 0.146, from hcp Mg (space group P6_3/mmc) and Ge (space group Fd-3m)."], "on_the_method": {"uncertainty_of_the_calculation": {"formation energy": "0.15 eV per atom"}}}, "run_times": {"this_calculation": ["VASP, BEEF-vdW single point, 2 runs (3 atoms): 11 s (4×4×4 k-mesh, light settings) and 18 s (7×7×7 k-mesh) on 16 vCPUs.", "The learned potential PET-OMat, finite-difference Hessian to precondition DFT's relaxation (3 atoms): 11 s on 4 vCPUs (AMD EPYC).", "VASP, BEEF-vdW relaxation (3 atoms, 5×5×5 k-mesh, 3 steps): 35 s on 16 vCPUs (AMD EPYC).", "VASP, BEEF-vdW single point with its error ensemble, 3 runs: from 17 s (3 atoms, 7×7×7 k-mesh) to 26 s (2 atoms, 3,179 k-points) on 16 vCPUs (AMD EPYC), summing to 63 s.", "Together these used 35 vCPU-minutes."]}}